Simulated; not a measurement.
{"formula": "KEuGeS4", "space_group": "P2_1", "property": "relaxed structure and ground state", "method": {"name": "optB86b-vdW", "program": "VASP 6.6.1", "in_general": "The crystal is relaxed with density functional theory in VASP, a plane-wave PAW code, using optB86b-vdW, a nonlocal van der Waals functional, with spin. DFT starts from a learned potential's guess (PET-MAD or PET-OMat) where that lies near the starting structure, and from the starting structure too where the guess goes far. A few collinear magnetic orders are tried wherever a moment survives, and the relaxation keeps the starting symmetry unless such an order lowers it. All this is at 0 K, for perfectly ordered crystals, without zero-point energy, spin–orbit coupling or a Hubbard U. VASP gives the energies, forces and stresses, and our own optimiser moves the atoms and the cell, with the stress corrected for the finite cutoff.", "caveats": ["The ground state's runs didn't search the filling of the open d or f shell, so a state of lower energy, perhaps with a gap, may have been missed."]}, "notes": ["Eu's 4f electrons are in the valence. Functionals often place such levels poorly, and we haven't tested optB86b-vdW on them."], "caution": "Some of these results are doubtful; see the notes after them.", "values": {"volume_Å3_per_atom": 25.23, "density_g_per_cm3": 3.69, "formation_energy_eV_per_atom": -1.202, "band_gap_eV": 0.0, "magnetic_order": "ferromagnetic", "net_spin_moment_μB_per_formula_unit": 6.09, "largest_atomic_spin_moment_μB": 6.4}, "structure": {"cell": {"a": 6.648, "b": 6.472, "c": 8.632, "beta": 108}, "sites": [["K", "2a", 0.2322, 0, 0.4365], ["Eu", "2a", 0.2668, 0.9775, 0.9438], ["Ge", "2a", 0.2774, 0.5125, 0.1846], ["S", "2a", 0.0784, 0.5564, 0.9265], ["S", "2a", 0.0828, 0.5161, 0.3488], ["S", "2a", 0.4733, 0.2585, 0.7686], ["S", "2a", 0.4904, 0.2375, 0.2193]], "relaxed_in": "optB86b-vdW", "starting_structure": "a measured one from the Crystallography Open Database", "before_relaxation": {"space_group": "P2_1", "cell": {"a": 6.51, "b": 6.649, "c": 8.603, "beta": 107.8}, "sites": [["K", "2a", 0.2329, 0, 0.4361], ["Eu", "2a", 0.2698, 0.9822, 0.9475], ["Ge", "2a", 0.2792, 0.5165, 0.1792], ["S", "2a", 0.0729, 0.5746, 0.927], ["S", "2a", 0.0792, 0.5187, 0.3411], ["S", "2a", 0.4741, 0.2554, 0.7753], ["S", "2a", 0.4843, 0.2459, 0.2084]]}}, "measured": ["Measured at 167 K: a = 6.510 Å, b = 6.649 Å, c = 8.603 Å and β = 107.80° (Evenson and Dorhout, Inorganic Chemistry, 2001; COD 4319635). The relaxed volume is 0.4% smaller. In the measured cell, the relaxed fractional coordinates put every atom within 0.10 Å of its measured place."], "notes_on_the_results": {"notes": ["Relaxed KEuGeS₄: space group P2_1, 14 atoms in the primitive cell, 25.23 Å³ per atom, 3.69 g/cm³", "Neighbours: K has 8 S at 3.20 to 3.50 Å. Eu has 7 S at 2.87 to 2.98 Å. Ge has 4 S (1 at 2.19, 1 at 2.23 and 2 at 2.24 Å) [GeS₄ tetrahedron, angles 98 to 115°]. S1 has 1 Ge at 2.23 Å, 2 Eu at 2.89 and 2.98 Å and 1 K at 3.20 Å. S2 has 1 Ge at 2.19 Å, 1 Eu at 2.87 Å and 3 K (1 at 3.20, 1 at 3.30 and 1 at 3.50 Å). S3 and S4 have 1 Ge at 2.24 Å, 2 Eu at 2.90 to 2.96 Å and 2 K at 3.28 to 3.42 Å. The shortest Eu–Ge distance is 3.45 Å and K–Ge 3.84 Å.", "Formation energy: −1.202 eV per atom, from bcc K (space group Im-3m), bcc Eu (space group Im-3m, antiferromagnetic in optB86b-vdW), Ge (space group Fd-3m) and orthorhombic S₈ (space group Fddd).", "A moment of about 6 μB marks Eu as trivalent, or nearly so. The real trivalent ion has no moment in its ground state, since its orbital moment, which is left out here, cancels its spin. Functionals also tend to put its one empty majority-spin 4f level too low, which can make a gap far too narrow.", "Magnetism: undecided, since the lowest states are too close to rank with confidence. One has opposed spins and no net moment, and the results here are for another, which is ferromagnetic, with a net moment of 6.09 μB per formula unit (μ₀M = 0.402 T). The moments within atomic spheres, whose radii are about 0.4 of each atom's shortest bond and so grow with it, are Eu 6.40, S1 −0.06, S2 −0.04, S3 −0.09, S4 −0.09 μB.", "This is the lowest state found from 11 collinear starts. On the structure relaxed from parallel spins, rougher runs with fewer k-points give the states these energies in meV per Eu, by the share of Eu–Eu pairs that are opposed: parallel, 0; none at 4.38 Å, none at 5.11 Å and all at 8.06 Å, +2.7; 1/4 at 4.38 Å, 1/4 at 5.11 Å and 1/4 at 8.06 Å, +5.1; none at 4.38 Å, all at 5.11 Å and none at 8.06 Å, +9.4; all at 4.38 Å, all at 5.11 Å and none at 8.06 Å, +17.5. With the full k-points, and relaxed only where that promised a gain, the best other state lies 2.8 meV per Eu higher. The list leaves out further states, from +11.4 up.", "Band gap (optB86b-vdW): none, so it is a metal. The density of states at the Fermi level, averaged over about 0.1 eV, is 1.01 per eV per atom. Its spin polarisation is 87%, in favour of the majority spin. It isn't a half-metal: the minority spin has a gap of 2.28 eV, but the Fermi level lies 0.12 eV below it."], "on_the_method": {"caveats": ["A moment of about 6 μB marks Eu as trivalent, or nearly so. The real trivalent ion has no moment in its ground state, since its orbital moment, which is left out here, cancels its spin. Functionals also tend to put its one empty majority-spin 4f level too low, which can make a gap far too narrow."]}}, "run_times": {"this_calculation": ["VASP, optB86b-vdW single point, 9 runs (14 atoms, spin-polarised): from 3.1 min (96 k-points, light settings) to 18 min (192 k-points) on 16 vCPUs, summing to 56 min.", "VASP, optB86b-vdW single point, 11 runs (spin-polarised): from 5.8 min (28 atoms, 36 k-points, light settings) to 5.5 h (56 atoms, 48 k-points) on 32 vCPUs, summing to 8.7 h.", "The learned potential PET-OMat, finite-difference Hessian to precondition DFT's relaxation, 2 runs: 8 s (14 atoms) and 24 s (56 atoms) on 4 vCPUs (AMD EPYC).", "VASP, optB86b-vdW relaxation (14 atoms, 60 k-points, spin-polarised, 5 steps): 27 min on 16 vCPUs (Intel Xeon).", "VASP, optB86b-vdW relaxation, unfinished (56 atoms, 18 k-points, spin-polarised): 10 h on 32 vCPUs (AMD EPYC).", "VASP, optB86b-vdW single point with band energies (14 atoms, 192 k-points, bands at 169 k-points, spin-polarised): 40 min on 16 vCPUs (AMD EPYC).", "Together these used 632 vCPU-hours."]}}